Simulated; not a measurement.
{"formula": "AgBr", "space_group": "Fm-3m", "property": "the band gap as a Kohn–Sham gap plus an explicit derivative discontinuity", "method": {"name": "the GLLB-SC potential, starting from the crystal as relaxed in r²SCAN", "program": "GPAW 26.7.0", "run_in": "GLLB-SC", "in_general": "Kuisma and colleagues' potential (2010) models exact exchange, and jumps when an electron is added. It runs self-consistently on the ground state's structure, in any antiferromagnetic order, without spin–orbit coupling. Against measured gaps (Tran and Blaha's list, 2017), at measured cells, ours err by 0.35 eV without bias for 29 common s–p semiconductors. They average 0.8 eV too high for 19 wide-gap insulators, and 0.9 too low for four copper(I) compounds. GPAW gives the levels and the discontinuity, and our own scripts find the band edges. Any check in JDFTx uses pseudopotentials from an atomic solver of our own, since it can't read GPAW's files."}, "structure": {"cell": {"a": 5.785}, "sites": [["Ag", "4a", 0, 0, 0], ["Br", "4b", 0.5, 0.5, 0.5]], "relaxed_in": "r²SCAN", "starting_structure": "a measured one from the Crystallography Open Database"}, "values": {"band_gap_in_GLLB-SC_in_eV": 1.85, "excess_of_the_least_direct_gap_over_the_band_gap_in_GLLB-SC_in_eV": 1.46}, "notes_on_the_results": {"notes": ["Band gap in GLLB-SC, by GPAW, on the structure that r²SCAN gave: 1.85 eV, indirect, from L to Γ. The least direct gap is 3.31 eV, at Γ.", "The Kohn–Sham levels lie 1.25 eV apart, and the derivative discontinuity raises the empty ones by 0.60 eV.", "Band gap in r²SCAN itself, by our DFT code in the ground state: 1.29 eV, indirect, from L to Γ."]}, "run_times": {"this_calculation": ["GPAW, GLLB-SC ground state and band-edge search (2 atoms, 6×6×6 k-mesh): 25 s on 16 vCPUs (AMD EPYC)."]}}